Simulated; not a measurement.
{"conductor": "Re (hcp)", "space_group": "P6_3/mmc (194)", "shape": "a free-standing wire along [0001]", "atoms_in_the_bare_cut's_repeat": "Re5", "nominal_diameter_nm_at_r²SCAN's_lattice": 0.46, "series": ["The wires of Re (hcp) along [0001]"], "about": "The ballistic conductance counts the channels that are open along the current, with the atoms at rest. It's the most that this perfect periodic structure could pass, with ideal contacts, and isn't a resistivity: a real line conducts far less once it's longer than a mean free path, and roughness can scatter its surface's states most.", "method": "Plane-wave PAW DFT in VASP, in r²SCAN, PBEsol and RPBE, at 450 eV, with the datasets Re, about 11 Å of vacuum and no dipole correction. The structure is r²SCAN's, and in PBEsol and RPBE it's scaled evenly to that method's own bulk volume, without being relaxed again. The self-consistent run, which gives the work function, has a Gaussian smearing of 0.06 eV, and k-points that span 60 Å or more. In its fixed potential we took the bands and their slopes at 60 k-points in r²SCAN, on a mesh that is 4 times as fine near the Fermi level. Our own script then continued each level linearly across its cell of that mesh, found the chemical potential at 300 K, and averaged the number of open channels over the electrons' energies. The bulk's values are calculated likewise, along the same direction. The nominal diameter and cross-section are those of a cylinder that holds the conductor's atoms at the bulk's mean volume for an atom. The excess energy is at 0 K, over as much of the bulk crystal as its atoms make. 1 fΩ m² is 10⁻¹⁵ Ω m², and one quantum is 77.5 µS.", "structure_found_by": "Of the round cuts of about this diameter through the crystal, we took the one that breaks the fewest bonds for its girth, by a count of bonds and not by DFT. It keeps r²SCAN's bulk lattice along its axis, in the shortest repeat. PBEsol relaxed all its atoms, both as cut and from a shaken start with no symmetry. The shaken one ended 0.103 eV lower, and r²SCAN then relaxed that. Longer repeats and other packings weren't searched, so it needn't be the lowest form, and a real wire might reconstruct or break up. r²SCAN's relaxation has 0.1 eV of smearing, and k-points that span 80 Å or more. With those it also tried a start with parallel moments and one with mixed signs. The cell is 0.114 eV lower with moments, so it was relaxed again with them, and the other methods start from those. Each method's final run also started from larger moments, whose state is taken, with no further relaxation, if it's over 3 meV lower. r²SCAN was also searched again with its final run's settings, from parallel and mixed moments, and the lowest settled state is taken if it's over 3 meV lower, in that method alone and with no further relaxation. Another magnetic order may be lower still.", "tests": "Our sums gave free electrons' exact conductance within 1% in one, two and three dimensions, but they can miscount at a node or a small gap, usually upwards, unless the mesh there is very fine. Several metals' bulk conductances are within about 1% of those that a second code, our DFT code, gave by another method, and CoSi's and CuAl2's within 3%. A finer mesh moved most tested bulks' by at most about 1%. In six wires, of Cu, Ru, Mo, NiAl, CoSi and NbAs, a cutoff of 600 eV, 5 Å more vacuum or denser k-points in the self-consistent run moved r²SCAN's conductance by at most 1.3%, its excess energy by 0.2% and its work function by 0.09 eV (2%). Two other settings matter more. ", "lab_check": "The conductance hasn't been checked against measurements. The work functions missed our check, on 24 clean faces of ten elements, in films of 1.5 nm or more, against Derry, Kern and Worth's recommended values (as arXiv:1902.07811 quotes them). On average r²SCAN's were 0.28 eV (5.9%) off, PBEsol's 0.20 eV (4.2%) and RPBE's 0.41 eV (8.7%), mostly too low, where our mark was 5%. Their changes between faces were 38 to 43% off, against a mark of 35%, though about 89% had the right sign.", "doubts": ["Some of these results are doubtful; see the notes after them."], "results": {"r²SCAN": {"ballistic_conductance_along": {"[0001]": {"in_quanta_of_2e2_over_h": 0.129, "per_area_of_the_cross_section_per_fOhm_m2": 0.0609, "the_bulk's_per_fOhm_m2": 1.51, "over_the_bulk's": 0.0403, "quanta_with_the_chemical_potential_shifted_by_eV": {"-0.2": 0.709, "-0.1": 0.36, "+0.1": 0.669, "+0.2": 2.72}, "conductivity_over_the_bulk's_if_all_states_had_one_lifetime": 0.0084}}, "gap_eV": 0.12, "density_of_states_at_the_chemical_potential_per_eV_and_atom_of_the_conductor": 0.22, "the_bulk's_density_of_states": 0.708, "work_function_eV": 4.16, "excess_energy_eV_per_atom": 3.038, "excess_energy_per_nominal_surface_J_m2": 3.79, "moments_in_the_atoms'_spheres_muB": {"least": -0.53, "most": 0.5, "sum": 0.81}}, "PBEsol": {"lengths_scaled_by": 0.9967, "ballistic_conductance_along": {"[0001]": {"in_quanta_of_2e2_over_h": 0.708, "per_area_of_the_cross_section_per_fOhm_m2": 0.335, "the_bulk's_per_fOhm_m2": 1.54, "over_the_bulk's": 0.218, "quanta_with_the_chemical_potential_shifted_by_eV": {"-0.2": 1.73, "-0.1": 1.26, "+0.1": 1.56, "+0.2": 3.25}, "percent_in_the_up_spin": 10, "conductivity_over_the_bulk's_if_all_states_had_one_lifetime": 0.058}}, "density_of_states_at_the_chemical_potential_per_eV_and_atom_of_the_conductor": 1.18, "the_bulk's_density_of_states": 0.742, "work_function_eV": 4.29, "excess_energy_eV_per_atom": 3.219, "excess_energy_per_nominal_surface_J_m2": 4.04, "moments_in_the_atoms'_spheres_muB": {"least": -0.05, "most": 0.38, "sum": 0.74}}, "RPBE": {"lengths_scaled_by": 1.0086, "ballistic_conductance_along": {"[0001]": {"in_quanta_of_2e2_over_h": 0.692, "per_area_of_the_cross_section_per_fOhm_m2": 0.32, "the_bulk's_per_fOhm_m2": 1.49, "over_the_bulk's": 0.215, "quanta_with_the_chemical_potential_shifted_by_eV": {"-0.2": 1.48, "-0.1": 0.766, "+0.1": 2.18, "+0.2": 3.21}, "percent_in_the_up_spin": 7, "conductivity_over_the_bulk's_if_all_states_had_one_lifetime": 0.0585}}, "density_of_states_at_the_chemical_potential_per_eV_and_atom_of_the_conductor": 1.19, "the_bulk's_density_of_states": 0.775, "work_function_eV": 4.05, "excess_energy_eV_per_atom": 2.72, "excess_energy_per_nominal_surface_J_m2": 3.34, "moments_in_the_atoms'_spheres_muB": {"least": -0.11, "most": 0.46, "sum": 0.76}}, "PBEsol+SOC": {"no_result": "It's magnetic in PBEsol, and we added spin–orbit coupling only where there are no moments."}}, "agreement_on_the_conductance_per_area": {"[0001]": {"range_across_methods_as_percent_of_their_mean": 115, "it_is": "below the bulk's in every method"}}, "inside_the_wire": {"about": "In r²SCAN.", "a_bond_joins_atoms_of_the_ideal_cut_within_A": 3.29, "percent_of_the_bulk's_bonds_lost": 60, "mean_change_in_a_bond's_length_percent": -8.0, "widest_distance_across_between_nuclei_A": 2.7, "percent_of_atoms_that_lost_a_bond": 100}, "structure_in_r²SCAN": {"repeat_A": [[4.462, 0.0, 0.0]], "currents'_directions": {"[0001]": [1.0, 0.0, 0.0]}, "atoms_A": [["Re", 1.247, 3.576, 7.422], ["Re", 3.423, 2.447, 6.509], ["Re", 3.435, 4.777, 6.594], ["Re", 1.008, 2.485, 5.299], ["Re", 1.012, 4.868, 5.397]], "their_moments_muB": [0.6, -0.07, -0.42, 0.32, 0.38]}, "notes_on_the_results": {"doubts": ["The density hadn't fully settled in the relaxation's last step, so the structure and the moments that are listed with it are less sure.", "It has moments in r²SCAN, unlike the bulk in these runs. r²SCAN tends to overestimate a metal's moments, so they may be too large or spurious.", "In r²SCAN it has a gap, so only thermal carriers conduct, and their number is very unsure, as these functionals usually underestimate gaps. The work function is then counted from within that gap.", "In r²SCAN a start from larger moments didn't settle or gave no result.", "In PBEsol and RPBE the conductance changes by over half within 0.1 eV of the chemical potential, so a small error in the levels would move it much."]}, "run_times": ["r²SCAN relaxation of a bulk crystal, in VASP, 2 runs (2 atoms): 23 to 32 s each on 16 vCPUs (AMD EPYC).", "r²SCAN bands of a bulk crystal, in VASP (2 atoms): 216 s on 16 vCPUs (AMD EPYC).", "PBEsol relaxation of a bulk crystal, in VASP, 2 runs (2 atoms): 10 to 29 s each on 16 vCPUs (AMD EPYC).", "PBEsol bands of a bulk crystal, in VASP (2 atoms): 91 s on 16 vCPUs (Intel Xeon).", "RPBE relaxation of a bulk crystal, in VASP, 2 runs (2 atoms): 10 to 31 s each on 16 vCPUs (AMD EPYC, Intel Xeon).", "RPBE bands of a bulk crystal, in VASP (2 atoms): 67 s on 16 vCPUs (AMD EPYC).", "PBEsol bands with spin–orbit coupling of a bulk crystal, in VASP (2 atoms): 320 s on 16 vCPUs (Intel Xeon).", "PBEsol relaxation of a wire, in VASP, 2 runs (5 atoms): 58 to 118 s each on 16 vCPUs (Intel Xeon).", "r²SCAN relaxation of a wire, in VASP, 2 runs (5 atoms): 150 to 236 s each on 16 vCPUs (AMD EPYC, Intel Xeon).", "r²SCAN single point of a wire, in VASP, 5 runs (5 atoms): 130 to 1,088 s each on 16 vCPUs (AMD EPYC).", "r²SCAN relaxation of a wire, in VASP, which ended unfinished (5 atoms): 2,606 s on 16 vCPUs (AMD EPYC).", "r²SCAN bands of a wire, in VASP (5 atoms): 1,072 s on 16 vCPUs (Intel Xeon).", "r²SCAN single point of a bulk crystal, in VASP (2 atoms): 29 s on 16 vCPUs (AMD EPYC).", "PBEsol bands of a wire, in VASP (5 atoms): 523 s on 16 vCPUs (Intel Xeon).", "PBEsol single point of a wire, in VASP (5 atoms): 52 s on 16 vCPUs (Intel Xeon).", "PBEsol single point of a bulk crystal, in VASP (2 atoms): 17 s on 16 vCPUs (AMD EPYC).", "RPBE bands of a wire, in VASP (5 atoms): 394 s on 16 vCPUs (AMD EPYC).", "RPBE single point of a wire, in VASP (5 atoms): 52 s on 16 vCPUs (Intel Xeon).", "RPBE single point of a bulk crystal, in VASP (2 atoms): 21 s on 16 vCPUs (Intel Xeon)."]}